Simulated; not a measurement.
{"property": "adsorption energy", "adsorbate": "HCl", "adsorbate_name": "hydrogen chloride", "adsorbate_formula": "HCl", "surface": "amorphous SiO₂ with 4.1 OH per nm²", "series": ["Adsorption of the hydrides of Si, P, S and Cl on amorphous SiO₂ with 4.1 OH per nm², changing the element", "Adsorption of the hydrogen halides on amorphous SiO₂ with 4.1 OH per nm², changing the halogen", "Adsorption of chlorinating gases on amorphous SiO₂ with 4.1 OH per nm², changing the gas", "Adsorption of HCl on hydroxylated amorphous oxides, changing the oxide", "Adsorption of HCl on hydroxylated SiO₂, changing its form and face", "Adsorption of HCl on the metals, nitrides and oxides that meet in selective deposition, changing the surface", "Adsorption of HCl on amorphous SiO₂, changing how the surface is ended"], "definition": "The energy of the slab with one adsorbate, less those of the relaxed clean slab and the free adsorbate, so that a negative one means binding. It has no zero-point, thermal or spin–orbit term.", "method": "Plane-wave PAW DFT, with a dipole correction and Gaussian smearing of 0.01 eV, extrapolated to none. r²SCAN+rVV10 relaxed the slabs at a cutoff of 570 eV with the Γ point. rev-vdW-DF2, RPBE-D3, HSE06-D3 and ωB97M-V are self-consistent single points on those structures, at 510 eV (570 for ωB97M-V). D3 is the dftd3 library's, with zero damping for RPBE and Becke–Johnson damping for HSE06. The free adsorbate is in a box, at Γ. The DFT code's cutoffs are the middle of a smooth edge, and its single points have its search for lower electronic states. The slab's runs have no spin, and that with the adsorbate was tested for a magnetic state.", "slab": "The slab was cut from a glass that the learned potential PET-MAD-S 1.6 quenched from the melt, and that r²SCAN+rVV10 relaxed to zero stress. Its lower part is held, and the cut bonds there are capped with H or OH. That potential chose which silanols to condense, and annealed the top, and r²SCAN+rVV10 then chose among several forms. Its cell has 60 O, 29 Si and 12 H, and one adsorbate on one side, which is 0.69 per nm².", "search": "The learned potential PET-MAD with D3 proposed poses from 80 starts and 24 further moves. DFT took a few steps in 10 trials, and went on to relax 4. The search was for the whole molecule, and didn't look for its reactions, whose products may lie much lower. Starts were put in contact, so a barrier may lie between the gas and a structure here.", "known_errors": "Against 14 measured energies of small molecules on hydroxylated silica, r²SCAN+rVV10 failed our check. It missed them by 0.51 eV on average (95% of their mean), mostly binding too strongly, and changes between like cases by 0.30 eV (326%). The other methods' errors in the energies were 83% in rev-vdW-DF2, 78% in RPBE-D3, 101% in HSE06-D3 and 93% in ωB97M-V. All but one of those cases set a powder against the best site of a small patch of glass, which has deep hollows and strained Si. They leave out additions across a Si–O bond, by a rule made after the first results. On quartz, the one crystal, r²SCAN+rVV10's error was 5%. None of those adsorbates had Cl. In 76 adsorptions of molecules on silicon and, less often, its oxide and nitride, mostly weak ones, the mean differences from our values corrected to CCSD(T) were 8% (0.05 eV) for r²SCAN+rVV10, 10% for rev-vdW-DF2, 12% for ωB97M-V, 15% for RPBE-D3 and 17% for HSE06-D3. In 70 random cases, two searches that were at least as thorough as this one differed by over 0.05 eV in five (by up to 1.2 eV, or about 50%), and in a sixth only one of them found a minimum with the molecule whole. So a lower structure is missed in a few per cent or more. In 25 cases, 1.3 to 2 times the area moved the energy by 0.02 eV on average (1%), and 0.19 at most. In 27 cases on nine crystalline faces, a slab half as thick again moved it by 0.01 eV on average (1%) and 0.08 at most, but on rutile TiO₂(110) the thickness moved it by up to 0.3 eV (12%). ", "notes": ["This is one patch of 1.5 nm² of one glass, whose sites differ from each other and from other patches'. It has strained small rings, and hollows about 5 Å deep.", "The energies here count from a higher, metastable form."], "adsorption_energy_eV": {"r²SCAN+rVV10": -0.52, "rev-vdW-DF2": -0.47, "RPBE-D3": -0.44, "HSE06-D3": -0.49, "ωB97M-V": -0.41}, "agreement": "The 5 functionals agree on the sign. They span 0.11 eV, or 21% of r²SCAN+rVV10's value.", "log10_of_the_desorption_rate_per_s": {"about": "Only an estimate, which takes the binding energy for the barrier. Its prefactor of 1e15 per second is assumed, and could be off by two or three powers of ten. Each 0.1 eV of error in the energy is about another, and r²SCAN+rVV10 mostly binds too strongly, so the true rate is probably higher, and may lie outside the range. A reaction may come first.", "150 °C": {"r²SCAN+rVV10": 9, "range_over_the_functionals": [9, 10]}, "300 °C": {"r²SCAN+rVV10": 10, "range_over_the_functionals": [10, 11]}}, "in_r²SCAN+rVV10": {"geometry": {"about": "A bond here is a distance within 0.4 Å of the sum of two covalent radii, or 0.3 Å with H.", "binding": "No atom of it is within bonding distance of the surface. It donates 1 hydrogen bond and accepts 1 hydrogen bond.", "hydrogen_bonds_ang": [{"adsorbate Cl–H···O": 1.63}, {"surface O–H···Cl": 2.28}], "height_of_its_lowest_Cl_over_the_outermost_O_ang": 1.76, "its_most_changed_bonds_free_and_adsorbed_ang": {"Cl–H": [[1.278, 1.34]]}, "largest_move_in_the_slab_but_for_H_ang": {"O": 0.23}, "shortest_distance_to_its_periodic_images_ang": 10.95}, "parts_of_the_energy_eV": {"straining_the_slab": 0.08, "straining_the_adsorbate": 0.05, "joining_the_two_in_those_shapes": -0.65}, "rVV10's_term_within_the_whole_eV": -0.09, "bader_charges_e": {"net_on_the_adsorbate's_atoms": -0.03, "at_its_closest_bonds_before_and_after": {"adsorbate H": [0.29, 0.42], "surface O (which had bonds to 1 H and 1 Si)": [-1.49, -1.47], "surface H (which had bonds to 1 O)": [0.61, 0.62], "adsorbate Cl": [-0.29, -0.46]}}, "dipole_of_the_free_adsorbate_debye": 1.12, "shift_of_the_vacuum_level_on_adsorption_eV": 0.24, "vibrations": {"about": "Harmonic and unscaled. The slab is fixed. Modes against the surface are rough, and those under 100 cm⁻¹ aren't listed.", "free_per_cm": [2974], "adsorbed_per_cm": [2176, 769, 678, 125], "change_of_zero_point_energy_on_adsorption_eV": 0.06}, "other_relaxed_structures": [{"binding": "No atom of it is within bonding distance of the surface. It donates 1 hydrogen bond.", "energy_from_the_same_zero_eV": -0.36}], "structure": {"about": "In Å, from the slab's nearest atom, with z along the outward normal.", "cell_ang": [[12.048, 0.0, 0.0], [-0.184, 12.041, 0.0], [0.0, 0.0, 28.0]], "adsorbate": ["Cl 2.37 -0.10 1.77", "H 1.25 -0.17 1.04"], "nearest_atoms_of_the_slab": ["O 0.00 0.00 0.00", "H 0.15 0.96 -0.19", "H 3.55 -1.48 0.38", "H 1.83 2.18 -0.16", "Si 0.01 -0.95 -1.31", "O 1.37 -1.85 -1.33", "O 0.94 2.33 -0.53", "O 3.85 -2.05 -0.35", "H 4.45 2.12 0.08", "O 3.68 2.57 -0.28", "Si 2.93 -2.13 -1.66", "O -1.16 -2.05 -1.20"]}}, "orbital_levels_from_the_vacuum_eV": {"about": "A thin slab's edges differ from a thick crystal's, and may be those of either face. An empty level within 1.2 eV of the vacuum is left out.", "r²SCAN+rVV10": {"clean_slab_over_the_whole_zone": {"highest_filled": -8.15, "lowest_empty": -1.94}, "free_adsorbate": {"highest_filled": -8.34}, "with_the_adsorbate_on_the_mesh": {"highest_filled": -8.51, "lowest_empty": -2.14, "shares_of_those_on_the_adsorbate": [0.73, 0.01]}}, "HSE06": {"clean_slab_over_the_whole_zone": {"highest_filled": -9.09, "lowest_empty": -1.75}, "free_adsorbate": {"highest_filled": -9.09}, "with_the_adsorbate_on_the_mesh": {"highest_filled": -9.24, "lowest_empty": -1.94, "shares_of_those_on_the_adsorbate": [0.9, 0.01]}}}, "runs_below": "They are those on the slab with its adsorbate, and any that ran out of memory. The references' had like inputs, and are left out with their warnings. The first steps were stopped after six on purpose, which the DFT code can call a failure.", "run_times": ["search for poses with the learned potential PET-MAD-S 1.6.0 and D3 (103 atoms): 1,093 s on 16 vCPUs (AMD EPYC).", "r²SCAN+rVV10 first steps from several poses in the DFT code, 3 runs (103 atoms): 161 to 315 s each on 8 vCPUs (AMD EPYC).", "r²SCAN+rVV10 relaxation, 4 runs (103 atoms): 68 to 108 s each on 8 vCPUs (AMD EPYC).", "r²SCAN+rVV10 forces at displaced structures, for vibrations, in the DFT code (103 atoms): 290 s on 8 vCPUs (AMD EPYC).", "r²SCAN+rVV10 single point, 3 runs (103 atoms): 74 to 201 s each on 8 vCPUs (AMD EPYC).", "rev-vdW-DF2 and RPBE single points (103 atoms): 39 s on 8 vCPUs (AMD EPYC).", "HSE06 single point (103 atoms): 13 s on one H200.", "ωB97M-V single point (103 atoms): 16 s on one H200."]}